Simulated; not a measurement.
{"formula": "HoCoO3", "space_group": "Pnma", "property": "relaxed structure and ground state", "method": {"name": "PBE+U (U = 3.32 eV on Co)", "program": "our DFT code", "in_general": "The crystal is relaxed with density functional theory in our DFT code, a plane-wave PAW code, using PBE+U, with spin. That is PBE, a GGA functional, with Dudarev's U of 2.4 eV on V, 2.8 eV on Cr, 3.9 eV on Mn, 3.5 eV on Fe, 3.32 eV on Co, 6.2 eV on Ni, 4.38 eV on Mo and 6.2 eV on W. DFT starts from a learned potential's guess (PET-MAD or PET-OMat) where that lies near the starting structure, and from the starting structure too where the guess goes far. A few collinear magnetic orders are tried wherever a moment survives, and the relaxation keeps the starting symmetry unless such an order, or an order of the orbitals, lowers it. All this is at 0 K, for perfectly ordered crystals, without zero-point energy, spin–orbit coupling or long-range dispersion forces. Each U acts on the metal's d orbitals, made orthogonal to its neighbours' orbitals. The values are those that Wang et al. use (2021, Sci. Rep. 11, 15496), but we refitted V's, Cr's and Fe's to measured enthalpies, since theirs act on other orbitals and are too strong on these. With a U the d electrons can settle in several states. So where a magnetic ion's electrons have a choice of orbitals, or a magnet has little or no gap, our DFT code searches for the lowest state within the cell. Where its orbitals have less symmetry than the crystal, the atoms are free to follow.", "caveats": ["Holding 4f in the core leaves false steps in formation energy. Beyond La's own error against measurement, our sesquioxides in plain PBE are bound too weakly by 0.5 eV for each Pr, 0.3 for Nd and 0.2 for Sm or Lu, while Gd to Tm lie within 0.1.", "The steps are smaller in halides and alloys. The energy above competing phases mostly cancels these steps. A frozen 4f shell overstates the lanthanides' contraction. In our r²SCAN tests against measured cells, insulators' volumes were typically 2% too large with Pr or Nd and 1 to 2% too small with Dy to Tm, against 0.5% too large with Y, La or Lu.", "The reference energies of O₂, F₂, Cl₂ and each metal with a U, and most values of U, were fitted to measured formation enthalpies, which may have included this crystal's.", "Our PAW files hold the 4f electrons of Ho in the core, as those of a trivalent ion, so its 4f moments and levels are left out unless a method treats that shell by name."]}, "notes": ["Ho is calculated as trivalent, with its 4f electrons held in the core, so their moment and levels are left out. Its PAW file is pslibrary's, regenerated by Quantum ESPRESSO 7.5's atomic code with an added f projector that was set by agreement with VASP."], "structure": {"cell": {"a": 5.47, "b": 7.397, "c": 5.149}, "sites": [["Ho", "4c", 0.0732, 0.25, 0.4795], ["Co", "4a", 0, 0, 0], ["O", "4c", 0.4694, 0.25, 0.6037], ["O", "8d", 0.1982, 0.5519, 0.6921]], "relaxed_in": "PBE+U (U = 3.32 eV on Co)", "starting_structure": "a measured one from the Crystallography Open Database", "before_relaxation": {"space_group": "Pnma", "cell": {"a": 5.416, "b": 7.375, "c": 5.144}, "sites": [["Ho", "4c", 0.068, 0.25, 0.482], ["Co", "4a", 0, 0, 0], ["O", "4c", 0.4747, 0.25, 0.5957], ["O", "8d", 0.1999, 0.5485, 0.6952]]}}, "values": {"volume_Å3_per_atom": 10.42, "density_g_per_cm3": 8.67, "formation_energy_eV_per_atom": -2.552, "band_gap_eV": 1.48, "least_direct_gap_eV": 1.54, "magnetic_order_without_4f_moments": "none"}, "measured": ["Measured at an unlisted temperature: a = 5.416 Å, b = 7.375 Å and c = 5.144 Å (Alonso et al., Journal of Materials Chemistry 16, 1555, 2006; COD 7221402). The relaxed volume is 1.4% larger. In the measured cell, the relaxed fractional coordinates put every atom within 0.05 Å of its measured place."], "notes_on_the_results": {"notes": ["Relaxed HoCoO₃: space group Pnma, 20 atoms in the primitive cell, 10.42 Å³ per atom, 8.67 g/cm³", "Neighbours: Ho has 8 O at 2.22 to 2.58 Å [1 more O at 3.06 Å]. Co has 6 O (2 at 1.93 and 4 at 1.96 Å) [CoO₆ octahedron]. O1 has 2 Co at 1.93 Å (146° apart) and 2 Ho at 2.22 and 2.26 Å. O2 has 2 Co at 1.96 Å (147° apart) and 3 Ho (1 at 2.27, 1 at 2.43 and 1 at 2.58 Å). The shortest Ho–Co distance is 2.98 Å, Ho–Ho 3.61 Å and Co–Co 3.70 Å.", "Formation energy: −2.552 eV per atom, from hcp Ho (space group P6_3/mmc), Co's fitted energy and O₂'s fitted energy.", "Holding 4f in the core leaves false steps in formation energy. Beyond La's own error against measurement, our sesquioxides in plain PBE are bound too weakly by 0.5 eV for each Pr, 0.3 for Nd and 0.2 for Sm or Lu, while Gd to Tm lie within 0.1. The steps are smaller in halides and alloys. The energy above competing phases mostly cancels these steps. A frozen 4f shell overstates the lanthanides' contraction. In our r²SCAN tests against measured cells, insulators' volumes were typically 2% too large with Pr or Nd and 1 to 2% too small with Dy to Tm, against 0.5% too large with Y, La or Lu.", "Magnetism: no moments. Ho's 4f moment is left out, since its 4f electrons are held in the core.", "This is the lowest state found from six collinear starts. With each relaxed and with the full k-points, this state lies 102 meV per Co below parallel spins.", "Occupations of the d shells' natural orbitals, out of 1 for each spin, with U = 3.32 eV on Co: Co, 0.99 × 2, 0.98, 0.36, 0.35 in both spins.", "A run that starts from free atoms' orbitals, with high parallel spins, ends instead in a metal with moments of 1.8 μB. That lies 65 meV per atom above the lowest state that a search of the orbitals finds, with both on a starting guess that a learned potential had relaxed and DFT hadn't.", "Band gap (PBE+U): 1.48 eV, indirect, from the zone-boundary point k = (0.5, 0, 0.5) to Γ. The least direct gap is 1.54 eV, at a point near k = (0, 0.17, 0). Here k is in the reciprocal axes of the conventional cell."]}, "run_times": {"this_calculation": ["Our DFT code, PBE+U single point, 19 runs (20 atoms): from 4 s (36 k-points, light settings) to 3.8 min (90 k-points, spin-polarised, light settings) on 4 vCPUs, summing to 17 min.", "Our DFT code, PBE+U single point, 2 runs (spin-polarised): 98 s (20 atoms, 180 k-points) and 8.6 min (40 atoms, 36 k-points, light settings) on 16 vCPUs (AMD EPYC).", "Our DFT code, PBE+U search for the lowest filling of the orbitals, 2 runs (20 atoms, 18 k-points, spin-polarised, light settings): 90 s to 5.5 min each on 4 vCPUs.", "Our DFT code, PBE+U relaxation (20 atoms, 54 k-points, 6 steps): 31 s on 4 vCPUs (AMD EPYC).", "Our DFT code, PBE+U relaxation, 2 runs (20 atoms, spin-polarised): 84 s (96 k-points, 2 steps) and 30 min (180 k-points, 18 steps) on 16 vCPUs.", "Our DFT code, PBE+U relaxation, with its SCF unconverged, 2 runs (20 atoms, spin-polarised): 70 s (96 k-points) and 2.9 min (180 k-points, 8 steps) on 16 vCPUs.", "Our DFT code, PBE+U single point, with its SCF unconverged (20 atoms, 180 k-points, spin-polarised): 2.8 min on 4 vCPUs (AMD EPYC).", "Our DFT code, PBE+U single point with band energies (20 atoms, 200 k-points, bands at 73 k-points): 7 s on 16 vCPUs (AMD EPYC).", "Our DFT code, PBE+U single point with band energies (20 atoms, 200 k-points, bands at 41 k-points): 19 s on 4 vCPUs (AMD EPYC).", "Together these used 14 vCPU-hours."]}}